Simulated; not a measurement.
{"formula": "Ba2SrAs", "space_group": "R3m", "property": "relaxed structure and formation energy", "method": {"name": "r²SCAN+rVV10", "program": "dft"}, "notes": ["A learned potential took the relaxation's first steps, and DFT finished it. No distortion of lower symmetry was looked for, except any that an order of spins or orbitals brings, so the crystal may be unstable against one.", "The hull is built from a list of measured and predicted phases of these elements, in the same method. Most of those were relaxed by a learned potential and then loosely by DFT, which in a few left the potential's cell as it was.", "The states at the Fermi level are averaged over about 0.1 eV.", "A label such as Ba1 counts that element's sites, in the structure's order.", "The formation energy is relative to bcc Ba, fcc Sr (ferromagnetic in r²SCAN+rVV10, unlike the real metal; the moments lower that metal by about 8 meV per Sr atom) and grey As.", "Our list of phases has no other structure of this formula, so none was compared."], "caution": "Some of these results are doubtful; see the notes after them.", "structure": {"cell": {"a": 4.648, "c": 34.087}, "sites": [["Ba", "3a", 0, 0, 0], ["Ba", "3a", 0, 0, 0.2299], ["Sr", "3a", 0, 0, 0.4498], ["As", "3a", 0, 0, 0.6147]], "relaxed_in": "r²SCAN+rVV10", "before_relaxation": {"source": "a calculated one from the Alexandria database", "space_group": "R3m", "cell": {"a": 4.671, "c": 35.008}, "sites": [["Ba", "3a", 0, 0, 0], ["Ba", "3a", 0, 0, 0.2312], ["Sr", "3a", 0, 0, 0.4499], ["As", "3a", 0, 0, 0.6155]]}}, "values": {"formation_energy_eV_per_atom": -0.786, "energy_above_hull_meV_per_atom": 82, "cohesive_energy_eV_per_atom": 3.15, "band_gap_eV": 0.0, "states_at_fermi_level_per_eV_per_atom": 0.37, "unenhanced_sommerfeld_coefficient_mJ_per_K2_per_mol_of_atoms": 0.86, "density_g_per_cm3": 3.41, "volume_Å3_per_atom": 53.15, "magnetic_order": "ferromagnetic", "kind_of_order_is_decided_in_this_method": true, "net_moment_μB_per_formula_unit": 0.97, "dimensions_of_bonding": 3, "is_polar": true, "nearest_neighbours_Å": {"Ba–As": 3.21, "Sr–Sr": 4.65}, "neighbours": {"Ba1": "3 As at 3.22 Å, 9 Ba (3 at 4.43 and 6 at 4.65 Å) and 3 Sr at 4.79 Å", "Ba2": "3 As at 3.21 Å, 9 Ba (3 at 4.43 and 6 at 4.65 Å) and 3 Sr at 4.71 Å", "Sr": "6 Sr at 4.65 Å and 6 Ba (3 at 4.71 and 3 at 4.79 Å) [anticuboctahedron]", "As": "6 Ba (3 at 3.21 and 3 at 3.22 Å) [AsBa₆ octahedron]"}, "lowest_mixture_of_other_formulas": [{"formula": "Ba5As3", "space_group": "P6_3/mcm", "share_of_atoms": 0.338, "formation_energy_eV_per_atom": -1.288, "structure_is_from": "the Materials Project"}, {"formula": "Ba13Sr2", "space_group": "P-1", "share_of_atoms": 0.333, "formation_energy_eV_per_atom": -0.021, "structure_is_from": "Alexandria"}, {"formula": "Sr5As3", "space_group": "P6_3/mcm", "share_of_atoms": 0.329, "formation_energy_eV_per_atom": -1.293, "structure_is_from": "the Materials Project"}], "energy_above_that_mixture_meV_per_atom": 82}, "notes_on_the_results": {"notes": ["Through its 3 As, each Ba shares edges with 3 Ba, and corners with 9 Ba (Ba–As–Ba 93 to 180°). That count leaves out Sr.", "DFT often gives a metal weak moments that the real one lacks, so this one's may not be real."], "on_the_method": {"known_error": "On compounds with a large volume per atom in our tests, it missed measured formation enthalpies by 0.06 eV per atom and volumes by 1.7% on average. Its competing phases and elements may have used any of our builds. Put on one zero, their energies agreed within 0.13 meV per atom in nine of ten, but about one magnetic run in fifty ended in another state."}}, "run_times": {"relaxation_and_ground_state": ["The learned potential PET-MAD, first guess at the structure, which DFT may not use (4 atoms): 13 s on 4 vCPUs (Intel Xeon).", "r²SCAN+rVV10 single point, 8 runs: from 8 s (4 atoms, 169 k-points, light settings) to 28 s (4 atoms, 256 k-points, spin-polarised, light settings) on 4 vCPUs (AMD EPYC), summing to 2.8 min.", "r²SCAN+rVV10 single point, 3 runs (spin-polarised, light settings): from 16 s (8 atoms, 100 k-points) to 27 s (16 atoms, 64 k-points) on 16 vCPUs (AMD EPYC), summing to 60 s.", "r²SCAN+rVV10 relaxation, 4 runs: from 18 s (4 atoms, 1,058 k-points, 4 steps) to 48 s (8 atoms, 256 k-points, spin-polarised, 5 steps) on 16 vCPUs (AMD EPYC), summing to 2.2 min.", "r²SCAN+rVV10 relaxation (4 atoms, 242 k-points, 5 steps): 23 s on 4 vCPUs (AMD EPYC).", "r²SCAN+rVV10 single point with band energies (4 atoms, 1,058 k-points, bands at 126 k-points, spin-polarised): 40 s on 16 vCPUs (AMD EPYC).", "Together these used 76 vCPU-minutes."]}}